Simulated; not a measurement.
{"formula": "C17H10ClF4N3", "space_group": "P-1", "property": "refractive index and optical absorption", "method": {"name": "r²SCAN+rVV10 by independent particles, moved to HSE06's gap, without excitons, local fields, phonons or spin–orbit coupling", "program": "dft", "known_error": "In our tests on three crystals of molecules or rare-gas atoms the refractive index was 6 to 9% too high, partly because their relaxed cells are denser than the measured ones."}, "notes": ["Local fields, which are strong in a molecule or a molecular ion, would lower the index most along its bonds, and can halve the birefringence.", "The onsets rest on HSE06's gap, which is too narrow in such crystals, and leave out excitons, which lower a real edge and so take back much of that error, or reverse it. In our two tests, that gap lay 0.3 and 0.4 eV above the measured edge of absorption.", "Coordinates of k are in the reciprocal axes of the conventional cell.", "The remaining notes are on the crystal's structure and ground state.", "In a crystal of molecules, the gap in r²SCAN+rVV10 was typically 35 to 45% narrower than by G₀W₀ in our tests."], "values": {"refractive_index_at_long_wavelengths": 1.76, "electronic_permittivity": 3.09, "refractive_index_at_589_nm": 1.81, "refractive_index_at_589_nm_by_polarisation": {"at 45° from c": 1.66, "at 14° from b": 1.79, "at 38° from a": 1.96}, "birefringence_at_long_wavelengths": 0.261, "birefringence_at_589_nm": 0.304, "abbe_number": 20, "onset_of_direct_absorption_at_1_per_μm_eV": 3.88, "onset_above_band_gap_eV": 0.02, "onset_of_direct_absorption_at_10_per_μm_eV": 3.88, "direct_absorption_at_589_nm_per_μm": 0, "efficiency_of_an_ideal_solar_cell_0.5_μm_thick_by_direct_absorption_percent": 0.1}, "structure": {"cell": {"a": 6.679, "b": 8.97, "c": 13.25, "alpha": 70.45, "beta": 79.75, "gamma": 75.9}, "sites": [["C", "2i", 0.004, 0.2172, 0.4674], ["C", "2i", 0.0385, 0.7567, 0.3548], ["C", "2i", 0.0723, 0.7607, 0.8357], ["C", "2i", 0.0724, 0.9267, 0.8099], ["C", "2i", 0.1019, 0.9506, 0.1654], ["C", "2i", 0.1025, 0.8063, 0.4306], ["C", "2i", 0.1316, 0.3186, 0.6096], ["C", "2i", 0.1471, 0.7856, 0.2441], ["C", "2i", 0.2146, 0.9719, 0.0686], ["C", "2i", 0.212, 0.6421, 0.1996], ["C", "2i", 0.2277, 0.3348, 0.506], ["C", "2i", 0.2556, 0.6879, 0.0787], ["C", "2i", 0.3705, 0.8298, 0.052], ["C", "2i", 0.3733, 0.6927, 0.2394], ["C", "2i", 0.4066, 0.7093, 0.7657], ["C", "2i", 0.4113, 0.8719, 0.7371], ["C", "2i", 0.4862, 0.2315, 0.8564], ["H", "2i", 0.1162, 0.7203, 0.0377], ["H", "2i", 0.1489, 0.5354, 0.2439], ["H", "2i", 0.1885, 0.0845, 0.0041], ["H", "2i", 0.3599, 0.5869, 0.0559], ["H", "2i", 0.3554, 0.3249, 0.8714], ["H", "2i", 0.4334, 0.6257, 0.3158], ["H", "2i", 0.4262, 0.1353, 0.8458], ["H", "2i", 0.4544, 0.8561, 0.9717], ["H", "2i", 0.4497, 0.0831, 0.3037], ["H", "2i", 0.4598, 0.3776, 0.2522], ["N", "2i", 0.166, 0.2859, 0.436], ["N", "2i", 0.2348, 0.6546, 0.8153], ["N", "2i", 0.2467, 0.9783, 0.7592], ["Cl", "2i", 0.1505, 0.3167, 0.1052], ["F", "2i", 0.058, 0.8343, 0.6031], ["F", "2i", 0.2069, 0.3713, 0.675], ["F", "2i", 0.2645, 0.8797, 0.4051], ["F", "2i", 0.395, 0.4022, 0.4744]], "relaxed_in": "r²SCAN+rVV10", "starting_structure": "a measured one from the Crystallography Open Database"}, "ground_state": {"method": "r²SCAN+rVV10", "program": "dft", "energy_above_hull_meV_per_atom": 376, "magnetic_order": "none"}, "notes_on_the_results": {"notes": ["Every transition is moved up by 0.85 eV, which makes the least direct gap 3.88 eV, as in HSE06. The band gap in HSE06 is 3.86 eV, and without phonons nothing is absorbed between the two.", "The transition across r²SCAN+rVV10's least direct gap, at a point near k = (−0.17, 0.07, 0.28), is weak: its Kane energy 2|p|²/m is 0.47 eV, as a mean over polarisations. The first transition at that point whose mean Kane energy is 1 eV or more lies 1.37 eV higher. But absorption is strong just above that gap, so the transition across the least direct gap doesn't describe the edge.", "Some polarisation reaches 1 per μm at 3.88 eV, and at 4.39 eV all of them do, a spread of 0.51 eV. The first polarisation lies at 44° from a and the last at 35° from a, 69° apart.", "Up to 11 eV, the mean ε₂, smoothed by 0.1 eV, has 5 peaks, of which the lowest in energy and the most prominent are 1.3 at 4.2 eV, 2.0 at 5.3 eV, 2.8 at 6.2 eV and 2.5 at 6.7 eV."]}, "run_times": {"this_property": ["HSE06 single point with band energies (70 atoms, 8 k-points, bands at 6 k-points): 61 s on 32 vCPUs (Intel Xeon).", "r²SCAN+rVV10 single point with independent-particle optics (70 atoms, 30 k-points, 300 bands, k·p interpolation between the k-points): 46 s on 16 vCPUs (AMD EPYC).", "r²SCAN+rVV10 single point with independent-particle optics (70 atoms, 30 k-points, 1 k-point for the optics, 99 empty bands): 88 s on 16 vCPUs (Intel Xeon).", "Together these used 68 vCPU-minutes."]}}